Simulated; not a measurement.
{"formula": "CoRhSi", "space_group": "Cmcm", "property": "plasma frequency and Fermi velocity", "method": {"name": "r²SCAN", "program": "The DFT code and BoltzTraP2 26.3.1", "known_error": "In our tests on 28 metals, its plasma frequencies missed the measured ones by 13% in the median and were mostly too high, most of all in the magnets Fe and FeSn, at 1.7 and 2.6 times the measured."}, "notes": ["BoltzTraP2 interpolated the bands from 11224 irreducible k-points. The sums over the Fermi surface are at 300 K, without spin–orbit coupling. The plasma frequency is Drude's, unscreened. All electrons are taken to have one mean free path λ, which isn't calculated. Correlations that make electrons heavier are left out.", "These are the figures of the magnetic order that is given, and can change much with that order.", "The remaining notes are on the crystal's structure and ground state.", "r²SCAN puts the magnetic metals Cr, Fe and Co too low in energy beside many of their compounds, so one that has been made can seem unstable, most of all where that element is among its competing phases.", "r²SCAN can give a metal moments that are too large, or that the real one lacks, and can choose the wrong order."], "caution": "The crystal's structure or ground state is in some doubt; see the notes after the results.", "structure": {"cell": {"a": 3.736, "b": 8.215, "c": 4.745}, "sites": [["Co", "4a", 0, 0, 0], ["Rh", "4c", 0, 0.297, 0.25], ["Si", "4c", 0, 0.6064, 0.25]], "relaxed_in": "r²SCAN", "starting_structure": "a calculated one from the Alexandria database"}, "values": {"plasma_frequency_eV": 2.32, "rms_fermi_velocity_1e5_m_per_s": 2.09, "resistivity_times_mean_free_path_1e-16_ohm_m2": 22.3, "lowest_plasma_frequency_eV": 2.15, "highest_plasma_frequency_eV": 2.49, "resistivity_times_mean_free_path_along_best_axis_1e-16_ohm_m2": 19.8, "resistivity_times_mean_free_path_along_worst_axis_1e-16_ohm_m2": 26.4}, "ground_state": {"method": "r²SCAN", "program": "dft", "energy_above_hull_meV_per_atom": 35, "magnetic_order": "antiferromagnetic"}, "notes_on_the_results": {"notes": ["The plasma frequency is 2.49 eV along c, 2.30 along b and 2.15 along a, with a root mean square of 2.32. On their own k-mesh, these sums have 0.57 states per eV and atom at the Fermi level.", "The resistivity times λ is 19.8 × 10⁻¹⁶ Ω m² along c, 21.6 along b and 26.4 along a, with a harmonic mean of 22.3.", "The remaining notes are on the crystal's structure and ground state.", "The crystal's relaxation moved far from the starting structure.", "The crystal's relaxation began in space group Pnma with 12 atoms in the primitive cell, and ended within 0.03 Å of the higher symmetry of space group Cmcm."]}, "run_times": {"this_property": ["r²SCAN single point with band energies, 70 runs (24 atoms, 320 k-points, spin-polarised): from 63 s to 5.3 min (both of those: bands at 303 k-points) on 16 vCPUs, summing to 2.7 h.", "BoltzTraP2, band interpolation and Boltzmann transport, 4 runs (24 atoms, 20 bands): from 5 s (84 irreducible k-points) to 13 s (1,508 irreducible k-points) on 4 vCPUs (Intel Xeon), summing to 30 s.", "BoltzTraP2, band interpolation and Boltzmann transport, 2 runs (24 atoms, 20 bands): 44 s (4,055 irreducible k-points) and 6.2 min (11,224 irreducible k-points) on 32 vCPUs (AMD EPYC).", "Together these used 47 vCPU-hours."]}}